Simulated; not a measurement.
{"formula": "C24H46Cl2P2Pd", "space_group": "P-1", "property": "spin–orbit splittings at the band edges", "method": {"name": "r²SCAN with spin–orbit coupling", "program": "dft", "known_error": "In our tests on 11 semiconductors with no atom heavier than tellurium, r²SCAN's split-off energies were typically 5% under the measured ones (in Carrier and Wei, arXiv:cond-mat/0403409), while its gaps are usually too narrow, and its spin splittings have had only one test against measurement (Sakano et al., arXiv:1205.3005)."}, "notes": ["The bands, and so the gap, were made self-consistent with spin–orbit coupling, with no atom moved.", "The crystal has an inversion, which with time reversal keeps every level twofold, so no band's spins are split.", "Coordinates of k are in the reciprocal axes of the conventional cell.", "The remaining notes are on the crystal's structure and ground state.", "In a crystal of molecules, the gap in r²SCAN+rVV10 was typically 35 to 45% narrower than by G₀W₀ in our tests."], "values": {"r²SCAN_gap_without_the_coupling_eV": 2.98, "r²SCAN_gap_with_the_coupling_eV": 2.94, "valence_top_at": "Γ", "conduction_bottom_at": "near k = (0.25, −0.17, 0.33)", "valence_spin_splitting_meV": 0, "valence_spin_splitting_coefficient_α_eV_Å": 0, "conduction_spin_splitting_meV": 0, "conduction_spin_splitting_coefficient_α_eV_Å": 0}, "structure": {"cell": {"a": 8.122, "b": 9.152, "c": 9.22, "alpha": 85.88, "beta": 65.59, "gamma": 86.96}, "sites": [["Pd", "1a", 0, 0, 0], ["C", "2i", 0.0098, 0.3421, 0.8006], ["C", "2i", 0.0197, 0.7889, 0.428], ["C", "2i", 0.1047, 0.2639, 0.644], ["C", "2i", 0.0945, 0.5148, 0.2081], ["C", "2i", 0.1861, 0.8711, 0.3102], ["C", "2i", 0.2505, 0.6879, 0.8697], ["C", "2i", 0.2565, 0.5271, 0.2509], ["C", "2i", 0.2968, 0.8016, 0.1494], ["C", "2i", 0.3356, 0.7811, 0.7133], ["C", "2i", 0.386, 0.6514, 0.1618], ["C", "2i", 0.4069, 0.6793, 0.5753], ["C", "2i", 0.4849, 0.877, 0.7106], ["P", "2i", 0.1423, 0.7889, 0.0513], ["H", "2i", -0.0001, 0.4375, 0.2951], ["H", "2i", 0.0594, 0.1386, 0.4767], ["H", "2i", 0.0615, 0.6962, 0.4872], ["H", "2i", 0.1129, 0.3656, 0.8427], ["H", "2i", 0.1446, 0.9813, 0.2824], ["H", "2i", 0.1403, 0.4633, 0.0939], ["H", "2i", 0.1413, 0.6246, 0.8669], ["H", "2i", 0.1821, 0.1701, 0.6671], ["H", "2i", 0.2039, 0.3374, 0.5562], ["H", "2i", 0.2086, 0.5373, 0.3791], ["H", "2i", 0.2282, 0.8529, 0.7019], ["H", "2i", 0.2775, 0.885, 0.368], ["H", "2i", 0.2982, 0.6164, 0.5714], ["H", "2i", 0.3323, 0.4225, 0.227], ["H", "2i", 0.3509, 0.6087, 0.8812], ["H", "2i", 0.4037, 0.8774, 0.0774], ["H", "2i", 0.4099, 0.1884, 0.2675], ["H", "2i", 0.4321, 0.959, 0.8006], ["H", "2i", 0.4745, 0.6204, 0.041], ["H", "2i", 0.4773, 0.6657, 0.2197], ["H", "2i", 0.4724, 0.7404, 0.4608], ["H", "2i", 0.45, 0.0649, 0.4059], ["H", "2i", 0.5067, 0.6008, 0.5886], ["Cl", "2i", 0.2044, 0.1538, 0.025]], "relaxed_in": "r²SCAN+rVV10", "starting_structure": "a measured one from the Crystallography Open Database"}, "ground_state": {"method": "r²SCAN+rVV10", "program": "dft", "energy_above_hull_meV_per_atom": 54, "magnetic_order": "none"}, "notes_on_the_results": {"notes": ["Without the coupling, neither edge is a threefold level that lies clear of the other bands, so no split-off energy is given."]}, "run_times": {"this_property": ["r²SCAN single point, 2 runs (75 atoms): 19 s (3×3×3 k-mesh) and 35 s (64 k-points) on 16 vCPUs (Intel Xeon).", "r²SCAN single point with band energies, 2 runs (75 atoms, 3×3×3 k-mesh): 25 s (bands at 37 k-points) and 47 s (bands at 107 k-points) on 16 vCPUs (Intel Xeon).", "r²SCAN+SOC single point with band energies (75 atoms, 3×3×3 k-mesh, with a search for the band edges over many further k-points): 74 s on 16 vCPUs (Intel Xeon).", "Together these used 53 vCPU-minutes."]}}